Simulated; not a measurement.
{"formula": "TlSrGeCl5", "space_group": "C2/c", "property": "orbital make-up of the electronic states", "method": {"name": "r²SCAN+rVV10, with Löwdin's projections of the states", "program": "our DFT code", "known_error": "In our tests on 61 crystals, our DFT code and VASP agreed within 0.05 eV on a centre and 1 point on a share nine times in ten, but another choice of orbitals often changes a share by 10 to 60% of itself, and typically moves a centre by 0.1 eV, or by 0.3 for an early metal's d and 0.7 for a metal's p."}, "notes": ["Our DFT code projects the states on free atoms' orbitals, made orthogonal by Löwdin's method, and our own script averages over energy, so counts and shares are approximate.", "A shell's centre is the mean energy of the middle 80% of its filled states, over all its element's atoms, and its marks are the means around their 10% and 90% points. Its count includes its share of the bonds, so a formally empty shell has one too.", "Energies are from the valence-band top, and states are counted down to −17 eV. A shell may have gaps between its marks, so its centre is a mean and needn't be a level. Weight in a distant band can pull a mark far out, and the centre too.", "The shares of the highest filled and the lowest empty state are means over any states that are degenerate with them. Those within 0.3 eV can differ, since a flatter band nearby can outweigh that state.", "The rest of the states lies in shells that aren't named, such as most elements' outer s, or in no orbital, as between the atoms. Most metals' empty p shells aren't projected on, so their neighbours' counts and shares take in part of that weight.", "The empty d shell of Sr is projected on for the shares, and not for the counts.", "The d shell of Sr is wide enough to take in part of the neighbours' states, so its weight in the filled states can be too high.", "These states are calculated without spin–orbit coupling, which would split Tl 6p.", "The remaining notes are on the crystal's structure and ground state.", "Without spin–orbit coupling, the gap in r²SCAN+rVV10 of a halide of Tl or Pb is typically about 10% too narrow.", "With spin–orbit coupling a gap in r²SCAN+rVV10 is usually too narrow, so it needn't be nearer the real one than the gap without."], "values": {"filled_shells": {"Tl 6s": {"electrons_per_atom": 2.0, "centre_eV": -3.24, "lower_mark_eV": -4.5, "upper_mark_eV": -0.7}, "Tl 6p": {"electrons_per_atom": 0.7, "centre_eV": null, "lower_mark_eV": null, "upper_mark_eV": -1.2}, "Ge 4s": {"electrons_per_atom": 1.9, "centre_eV": -5.5, "lower_mark_eV": -10.0, "upper_mark_eV": -0.2}, "Ge 4p": {"electrons_per_atom": 1.6, "centre_eV": null, "lower_mark_eV": null, "upper_mark_eV": -1.2}, "Cl 3p": {"electrons_per_atom": 5.5, "centre_eV": -2.22, "lower_mark_eV": -3.9, "upper_mark_eV": -1.1}}, "shares_within_0.3_eV_of_the_valence_band_top_percent": {"Cl 3p": 63, "Ge 4s": 22, "Ge 4p": 7, "Tl 6s": 5, "Tl 6p": 1, "Sr 4d": 1, "the rest": 1}, "shares_within_0.3_eV_of_the_conduction_band_bottom_percent": {"Ge 4p": 45, "Tl 6p": 28, "Cl 3p": 8, "Sr 4d": 5, "the rest": 13}, "shares_of_the_highest_filled_state_percent": {"Cl 3p": 61, "Ge 4s": 20, "Tl 6s": 12, "Ge 4p": 5, "Tl 6p": 1, "Sr 4d": 1, "the rest": 1}, "shares_of_the_lowest_empty_state_percent": {"Ge 4p": 41, "Tl 6p": 32, "Cl 3p": 4, "Sr 4d": 4, "the rest": 17}}, "structure": {"cell": {"a": 10.179, "b": 11.256, "c": 9.455, "beta": 112.54}, "sites": [["Tl", "4e", 0, 0.0774, 0.25], ["Sr", "4c", 0.25, 0.25, 0], ["Ge", "4e", 0, 0.4919, 0.25], ["Cl", "4e", 0, 0.8108, 0.25], ["Cl", "8f", 0.016, 0.3463, 0.0776], ["Cl", "8f", 0.2184, 0.0102, 0.0946]], "relaxed_in": "r²SCAN+rVV10", "starting_structure": "a calculated one from the Alexandria database"}, "ground_state": {"method": "r²SCAN+rVV10", "program": "our DFT code", "energy_above_hull_meV_per_atom": 103, "magnetic_order": "none"}, "notes_on_the_results": {"notes": ["Part of Tl 6p lies far down, among the s bands, which pull its lower mark down to −14.6 eV, and can pull its centre too, which comes out at −4.69 eV, so neither is given as a value.", "Part of Ge 4p lies far down, among the s bands, which pull its lower mark down to −14.7 eV, and can pull its centre too, which comes out at −4.61 eV, so neither is given as a value."]}, "run_times": {"this_property": ["Our DFT code, r²SCAN+rVV10 single point with density of states, 2 runs (16 atoms, 48 k-points, 448-point k-mesh for the density of states): 25 s to 2.0 min each on 16 vCPUs.", "Of these, the runs added for the analysis of the shells (methods run: r²SCAN+rVV10) used 6.7 vCPU-minutes.", "Of these, the runs added for the analysis of the band edges (methods run: r²SCAN+rVV10) used 33 vCPU-minutes.", "A calculation may also rest on runs that weren't added for it."]}}